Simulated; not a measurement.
{"formula": "AgCuF4", "space_group": "P2_1/c", "property": "relaxed structure and formation energy", "method": {"name": "r²SCAN", "program": "dft", "known_error": "On oxides and halides in our tests, it missed measured formation enthalpies by 0.07 eV per atom and volumes by 1% on average. Its competing phases and elements may have used any of our builds. Put on one zero, their energies agreed within 0.13 meV per atom in nine of ten, but about one magnetic run in fifty ended in another state."}, "notes": ["The hull is built from a list of measured and predicted phases of these elements, in the same method. Most of those were relaxed by a learned potential and then loosely by DFT, which in a few left the potential's cell as it was.", "In our tests the cohesive energies of 22 transition metals missed by 0.4 eV per atom on average, and a compound carries its elements' errors in proportion.", "A label such as F1 counts that element's sites, in the structure's order.", "The formation energy is relative to fcc Ag, fcc Cu and F₂ molecules.", "Its gap is called direct or indirect in the zone of the magnetic cell, which is twice as large as the crystal's primitive cell and folds its bands.", "r²SCAN can choose the wrong magnetic order, or give one to a crystal that really has none."], "caution": "Some of these results are doubtful; see the notes after them.", "values": {"formation_energy_eV_per_atom": -1.577, "energy_above_hull_meV_per_atom": 12, "cohesive_energy_eV_per_atom": 3.29, "band_gap_eV": 0.24, "gap_is_direct": false, "least_direct_gap_eV": 0.31, "density_g_per_cm3": 5.26, "volume_Å3_per_atom": 13.01, "magnetic_order": "antiferromagnetic", "kind_of_order_is_decided_in_this_method": false, "net_moment_μB_per_formula_unit": 0.0, "dimensions_of_bonding": 3, "is_polar": false, "nearest_neighbours_Å": {"Cu–F": 1.88, "Ag–F": 2.09}, "neighbours": {"Ag": "6 F (2 at 2.09, 2 at 2.18 and 2 at 2.54 Å)", "Cu": "6 F (2 at 1.88, 2 at 1.91 and 2 at 2.27 Å) [CuF₆ octahedron, uneven bonds, angles 86 to 94°]", "F1": "1 Cu at 1.88 Å and 2 Ag at 2.09 and 2.54 Å", "F2": "2 Cu at 1.91 and 2.27 Å and 1 Ag at 2.18 Å"}, "shortest_distances_of_other_pairs_Å": {"Ag–Cu": 3.34, "Ag–Ag": 3.84, "Cu–Cu": 3.84}, "lowest_mixture_of_other_formulas": [{"formula": "Ag3CuF8", "space_group": "R-3m", "share_of_atoms": 0.667, "formation_energy_eV_per_atom": -1.467, "structure_is_by_analogy": true}, {"formula": "CuF2", "space_group": "P2_1/c", "share_of_atoms": 0.333, "formation_energy_eV_per_atom": -1.833, "structure_is_from": "the Materials Project"}], "energy_above_that_mixture_meV_per_atom": 12}, "structure": {"cell": {"a": 5.592, "b": 5.127, "c": 5.709, "beta": 107.51}, "sites": [["Ag", "2a", 0, 0, 0], ["Cu", "2d", 0.5, 0, 0.5], ["F", "4e", 0.1898, 0.1708, 0.4346], ["F", "4e", 0.3532, 0.6864, 0.7015]], "relaxed_in": "r²SCAN", "before_relaxation": {"source": "a calculated one, made by putting other elements into a structure from the Materials Project or the Crystallography Open Database and relaxing it with the learned potential PET-OMat", "space_group": "P2_1/c", "cell": {"a": 5.858, "b": 5.083, "c": 6.259, "beta": 111.77}, "sites": [["Ag", "2a", 0, 0, 0], ["Cu", "2d", 0.5, 0, 0.5], ["F", "4e", 0.2084, 0.194, 0.4261], ["F", "4e", 0.342, 0.6883, 0.7259]]}}, "notes_on_the_results": {"notes": ["DFT reaches this structure both by itself and after a learned potential has taken the relaxation's first steps. No distortion of lower symmetry was looked for, except any that an order of spins or orbitals brings, so the crystal may be unstable against one.", "Through its 6 F, Ag shares edges with 2 Cu, and corners with 4 Ag (Ag–F–Ag 112°) and 4 Cu. Through its 6 F, Cu shares edges with 2 Ag, and corners with 4 Ag and 4 Cu (Cu–F–Cu 133°).", "Another structure of this formula, one built by analogy with a form of AgAuF₄, in space group I4/mcm, lies 36 meV per atom above the crystal.", "The magnetic order is undecided, since a last start reached a state below the one that is given, and no other orders were tried there.", "Relaxed from the opposed order's symmetrised structure and larger moments, the crystal reaches a state with parallel spins that lies 33 meV per Ag or Cu atom below the state that is given.", "Without a U, the gap in r²SCAN of a compound with moments on an open d shell can be several times too narrow."]}, "run_times": {"relaxation_and_ground_state": ["The learned potential PET-MAD, first guess at the structure, which DFT may not use (12 atoms): 16 s on 4 vCPUs (AMD EPYC).", "r²SCAN single point, 2 runs (12 atoms, spin-polarised): 38 s (60 k-points) and 60 s (64 k-points) on 4 vCPUs (AMD EPYC).", "r²SCAN single point, 10 runs (spin-polarised, light settings): from 19 s (12 atoms, 160 k-points) to 2.1 min (24 atoms, 60 k-points) on 16 vCPUs (AMD EPYC), summing to 9.1 min.", "r²SCAN relaxation, 14 runs: from 7 s (12 atoms, 60 k-points, spin-polarised, 2 steps) to 1.7 min (24 atoms, 60 k-points, spin-polarised, 11 steps) on 16 vCPUs (AMD EPYC), summing to 9.9 min.", "r²SCAN single point, 21 runs: from 10 s (12 atoms, 120 k-points, light settings) to 31 s (12 atoms, 64 k-points, spin-polarised) on 4 vCPUs (AMD EPYC), summing to 6.4 min.", "r²SCAN single point, 53 runs (spin-polarised): from 8 s (12 atoms, 180 k-points, light settings) to 64 s (24 atoms, 63 k-points, light settings) on 16 vCPUs (AMD EPYC), summing to 17 min.", "r²SCAN single point with band energies, 3 runs (24 atoms, 120 k-points, spin-polarised): from 31 s (bands at 10 k-points) to 65 s (bands at 152 k-points) on 16 vCPUs (AMD EPYC), summing to 2.4 min.", "Together these used 11 vCPU-hours."]}}